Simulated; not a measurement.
{"formula": "Bi12SiO20", "space_group": "I23", "property": "point defect", "of": {"defect": "Pb on Bi's site"}, "method": {"name": "r²SCAN supercell at one k-point, searched from several starting structures in PBEsol, relaxed in VASP, given its energies by single points in our DFT code, corrected for its size, and set against HSE06's band edges", "program": "VASP 6.6.1 for the supercells' structures, with our DFT code for their energies, our DFT code for the band edges and the permittivity, and pydefect 0.10.1 for the correction", "known_error": "Twenty-four acceptors' levels were 0.26 eV from measured ones on average, and mostly too deep; formation energies were 0.5 eV off for Schottky and Frenkel pairs, nearly all in halides, and a like calculation of neutral oxygen vacancies was 0.8 eV off. All those tests but the oxygen vacancies' had VASP's energies for the supercells, and not our DFT code's. The cells weren't relaxed again in our DFT code, which would usually change the energies only slightly. A capture's relaxation and emission peak are more sensitive to that."}, "notes": ["Charges from +1 to −1 were calculated, in a supercell of 66 atoms whose images lie 10.1 Å apart. There, at one mean-value k-point, away from Γ, VASP relaxed seven defect structures with PBEsol, and then, with r²SCAN, the best at each charge that the defect held. A relaxation stops, often at its first step in the second functional, once it is predicted to gain under 4 meV more in the first or 8 meV in the second, and that gain is counted. One that runs out of steps may have up to 50 meV left. The size correction (after Kumagai and Oba) uses a static permittivity of 42.", "Spin–orbit coupling is left out, and could move a level in the 6p shell of Pb by half an eV or more, though hardly one in its 6s shell.", "Only the nearest neighbours are listed, so longer bonds may be left out. In such a compound of Bi, HSE06's gap may be too wide as well as too narrow, and the levels' depths err with it. The edges' error also passes into the formation energies of charged states, and of those with a shallow or localised carrier.", "The remaining notes are on the crystal's structure and ground state.", "With spin–orbit coupling a gap in r²SCAN is usually too narrow, so it needn't be nearer the real one than the gap without."], "caution": "The crystal's structure or ground state is in some doubt; see the notes after the results.", "values": {"host_band_gap_eV": 3.61, "stable_charges": [1, -1], "further_charges_may_be_stable": true, "transition_levels": [{"charges": "+1/-1", "above_valence_band_eV": 0.91, "below_conduction_band_eV": 2.7}], "formation_energy_with_fermi_level_at_valence_band_top_eV": {"+1": 0.18, "0": 1.16, "-1": 2.0}, "formation_energy_with_fermi_level_in_mid_gap_eV": 0.19, "growth_for_these_energies": {"favours_the_defect": "most", "chemical_potentials_from_elements_at_0_K_eV": {"Pb": -1.4, "Bi": -1.6}, "in_equilibrium_with": ["O₂ gas at 1000 K and 1 bar", "solid Bi₄Si₃O₁₂ from the Materials Project", "solid PbO from the Materials Project"]}, "capture_of_a_carrier": {"charge_before": 0, "captures": "electron", "zero_phonon_line_eV": 2.77, "relaxation_energy_eV": 0.79, "mean_phonon_energy_meV": 48, "huang_rhys_factor": null, "classical_barrier_to_nonradiative_capture_eV": 1.24, "emission_peak_if_radiative_eV": 1.98, "emission_width_at_300_K_eV": 0.54}}, "structure": {"cell": {"a": 10.147}, "sites": [["Bi", "24f", 0.0162, 0.1759, 0.3178], ["Si", "2a", 0, 0, 0], ["O", "8c", 0.1972, 0.1972, 0.1972], ["O", "8c", 0.4061, 0.4061, 0.4061], ["O", "24f", 0.0136, 0.3667, 0.7503]], "relaxed_in": "r²SCAN", "starting_structure": "a measured one from the Crystallography Open Database"}, "ground_state": {"method": "r²SCAN", "program": "our DFT code", "energy_above_hull_meV_per_atom": 0, "magnetic_order": "none"}, "notes_on_the_results": {"notes": ["Aligned by the mean electrostatic potential, HSE06's valence-band top lies 0.53 eV below r²SCAN's, and its conduction-band bottom 0.20 eV above r²SCAN's, whose gap is 2.88 eV with the supercell's settings. These values leave out spin–orbit coupling, which narrows the ground state's gap by 0.35 eV. Unless it is said below, a deep level stays put while those edges move, so its depth changes by that edge's shift.", "The formation energies and levels are from single points in our DFT code with r²SCAN, at the same k-point, on the structures that VASP relaxed: the perfect cell's and the defect's at charges of +1, 0 and −1, and also as the trapped hole distorts it. The elements' energies are our DFT code's too, as the chemical potentials are. The structures, the spins, the orbitals that decide which states count and the relaxation that follows a capture are VASP's. So are r²SCAN's own gap and band edges above.", "The level (+1/−1) takes more than one electron at once, but there the charge 0 lies 0.07 eV higher, so near that a negative U isn't shown.", "At a charge of −1, it has 3 O at 2.21 to 2.39 Å, where Bi had 3 O at 2.08 to 2.22 Å. At a charge of +1, it has 5 O at 2.07 to 2.32 Å, where Bi had 3 O at 2.08 to 2.22 Å.", "At a charge of 0 the defect can capture an electron from the conduction-band bottom, which frees 2.77 eV. The atoms then move, by 5.4 amu^½ Å in mass-weighted distance, and give 0.79 eV to phonons, so the emission peaks at 1.98 eV. Of that relaxation, 0.29 eV is the correction for the cell's size, mostly for the ions' polarisation beyond it. The motion and its forces are only those within the cell. By the forces that set off that motion, the phonons' mean energy is 48 meV, and so the Huang–Rhys factor is 17. That makes the band 0.46 eV wide at half its height in the cold, and 0.54 eV at 300 K. The two states' parabolas cross 1.2 eV up, which is the classical barrier to capture without light. Any error in HSE06's gap passes into these energies. This capture is at the level (0/−1), 0.84 eV above the valence-band top and 2.77 eV below the conduction-band bottom. That isn't among the levels above, since the state at a charge of 0 misses being stable by 0.07 eV where it comes nearest. In that state, with one unpaired electron and 63% of the atoms' spin on one Pb and three O, it has 5 O at 2.15 to 2.60 Å, where Bi had 5 O at 2.08 to 2.66 Å. Stiff modes rule the phonons' mean energy, and far softer ones the atoms' motion, so that Huang–Rhys factor can't be trusted. In our tests in GaN, this method's emission peaks were 0.15 to 0.9 eV too low.", "O₂ is taken as no richer than at 1000 K and 1 bar, and all else is at 0 K. With the Fermi level less than 1.61 eV below the conduction-band bottom its energy is below zero, so it would form until it had pushed the Fermi level back.", "The remaining notes are on the crystal's structure and ground state.", "The ground state's band edges weren't searched for again with spin–orbit coupling, so its gap with that may be too wide.", "Without spin–orbit coupling, a wide gap in r²SCAN of an oxide of Bi is typically within about 10% of the measured edge of absorption."]}, "run_times": {"this_property": ["Our DFT code, r²SCAN single point (33 atoms, 5×5×5 k-mesh): 23 s on 16 vCPUs (AMD EPYC).", "Our DFT code, r²SCAN single point, 5 runs (66 atoms, 1 k-point): from 18 s (charged cell) to 77 s (spin-polarised) on 4 vCPUs (Intel Xeon), summing to 3.3 min.", "Our DFT code, HSE06 single point with band energies (33 atoms, 3×3×3 k-mesh, bands at 2 k-points): 2.2 min on 16 vCPUs (AMD EPYC).", "Our DFT code, r²SCAN single point with band energies, 2 runs (33 atoms, 32 k-points): 27 s (bands at 4 k-points) and 37 s (bands at 12 k-points) on 4 vCPUs.", "Our DFT code, r²SCAN DFPT Γ-point phonons, permittivity and Born charges with their ground state (33 atoms, 3×3×3 k-mesh, further k-points of its own for the field's response): 2.7 min on 16 vCPUs (AMD EPYC).", "pydefect, finite-size charge corrections, 18 runs: 2 to 7 s each on 4 vCPUs, summing to 57 s.", "Its runs, timed or not, include those on the perfect crystal, and any on an element, but not those behind its hull of competing phases."]}}